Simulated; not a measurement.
{"material": "amorphous Ge₂₂In₉Te₆₉", "family": "selector and phase-change alloys", "design": {"base": "Te", "second": "Ge", "second_percent": 22, "third": "In", "third_percent": 9, "fourth": null, "fourth_percent": 0}, "nominal_atomic_percent": {"Ge": 22.0, "In": 9.0, "Te": 69.0}, "method": "A learned potential (a NEP) cooled 6 melts of about 100 atoms (starting temperature 1200 K) at 0.7 K/ps, under 0.3 GPa, and another, PET-MAD, annealed them. r²SCAN+rVV10 then relaxed each glass's atoms and volume at 0 K. The melts were cooled under a load, which was chosen to bring six trial glasses near their measured densities. So fast a quench leaves more disorder than a real glass has, and the composition may really crystallise or unmix. VASP then calculated the cells in r²SCAN+rVV10 at one k-point, without spin. A cell counts as relaxed if no force is over 0.15 eV/Å. A learned potential proposes how the ions follow a strain or a field, and directions in which it slides are pinned. That can leave one cell's modulus a fifth too high. The moduli are Voigt's averages, an upper bound. Neighbours are counted within 0.4 Å of the sum of their covalent radii but not across four-membered rings, and their means are over the atoms. The mean bond length averages each kind of bond's median. The formation energy is from the elements' crystals and molecules, whose runs had their own cutoff and k-meshes, with no correction. The electrons' responses are plain r²SCAN's. The spectrum is of independent electrons on a finer mesh, with the empty bands raised by HSE06's shift. Tauc's line is fitted where α is 100,000 to 400,000 per cm. The index is at 1550 nm, from that spectrum alone. The index leaves out the defects' absorption, below the Tauc gap or under 0.25 eV in r²SCAN. A nearly gapless cell's index can be a fifth from the others'.", "check_against_measurements": {"summary": "Against measurements on chalcogenide films and glasses, this method's mean error, and its root-mean-square error in a change, were: density 3% low and 4% (32 cases, and 1 with no value); Young's modulus 14% low and 20% (32 cases); index 7% high and 11% (18 cases); dielectric constant κ 4% high and 24% (8 cases, and 2 with no value); Tauc gap 22% low and 29% (27 cases). Over amorphous materials of all sorts, they were 1% high and 2% for 50 bond lengths, and 1% high and 13% for 53 coordination numbers. Between like materials the Tauc gap did no better than predicting no change. There were too few cases to judge dielectric constant κ. No formation energy or thermal conductivity was compared.", "properties": {"density": {"bar": "met", "least_change_taken_as_resolved": "10%"}, "Young's modulus": {"bar": "missed, with an error in a change of 20%, against a bar of 13% and 44% for predicting no change", "least_change_taken_as_resolved": "22%"}, "refractive index": {"bar": "missed, with an error in a change of 11%, against a bar of 3.5% and 22% for predicting no change", "least_change_taken_as_resolved": "13%"}, "mean bond length": {"bar": "missed, with an error in a change of 2.7% among films, against a bar of 2% and 22% for predicting no change", "least_change_taken_as_resolved": "4%"}, "mean coordination number": {"bar": "missed, with an error in a change of 13% (15% among films), against a bar of 10% and 69% for predicting no change", "least_change_taken_as_resolved": "17%"}}, "failed": {"Tauc gap, between like materials": "an error in a change of 29%, against a bar of 9% and 24% for predicting no change"}}, "remarks": ["Tauc's line is fitted to the cells' mean r²SCAN spectrum of independent electrons, raised by that much, where α is 100,000 to 400,000 cm⁻¹."], "caution": "Some of these results are doubtful; see the notes after them.", "density_g_per_cm3": {"mean": 5.587, "standard_error": 0.027, "cells": 6}, "youngs_modulus_gpa": {"mean": 22.805, "standard_error": 0.961, "cells": 6}, "refractive_index": {"mean": 4.405, "standard_error": 0.075, "cells": 4}, "static_dielectric_constant": {"mean": 29.08, "standard_error": 0.744, "cells": 3}, "tauc_gap_ev": {"mean": 0.644, "standard_error": 0.02, "cells": 4}, "mean_coordination": {"mean": 2.813, "standard_error": 0.016, "cells": 6}, "mean_bond_length_angstrom": {"mean": 2.754, "standard_error": 0.008, "cells": 6}, "formation_energy_ev_per_atom": {"mean": -0.022, "standard_error": 0.002, "cells": 6}, "reuss_lower_bound_on_youngs_modulus_gpa": 21.08, "neighbours": {"Ge": {"Ge": {"number": 0.136, "median_distance_angstrom": 2.556}, "Te": {"number": 3.424, "median_distance_angstrom": 2.668}}, "In": {"Ge": {"number": 0.037, "median_distance_angstrom": 2.693}, "Te": {"number": 4.074, "median_distance_angstrom": 2.853}}, "Te": {"Ge": {"number": 1.092, "median_distance_angstrom": 2.668}, "In": {"number": 0.531, "median_distance_angstrom": 2.853}, "Te": {"number": 0.778, "median_distance_angstrom": 2.871}}}, "spectrum": {"note": "Near and below the gap it includes the defect states that so fast a quench leaves.", "photon_energy_ev": [0.1, 0.6, 1.1, 1.6, 2.1, 2.6, 3.1, 3.6], "epsilon_2": [0.0, 0.861, 6.513, 12.005, 15.008, 15.558, 14.222, 12.735]}, "notes_on_the_results": {"remarks": ["Cell 4 gave no response to a field. Its Born charges missed their sum rule by over 0.1 e an atom, as a stalled run's can, and it is left out.", "Cell 1's response to a field is kept, but is doubtful. Its gap in r²SCAN is under 0.25 eV on the spectrum's finer mesh, and defect levels often inflate such a cell's ε∞, which here is 16.1.", "Where a cell's gap on that mesh is over 0.25 eV, ε∞ is 16.3, 17.3.", "HSE06's highest filled and lowest empty levels at Γ, which may be a defect's, lie 0.53, 0.75, 0.82, 0.73 eV apart in the cells. It puts the six levels on each side of the gap 0.31 eV further apart, on average, than r²SCAN does.", "The cells' own indices are 4.292, 4.520, 4.545, 4.260, and those cells' mean density is 5.576 g/cm³.", "These cells' mean spectrum absorbs at the index's wavelength (α is about 30,000 cm⁻¹), so that figure is the real part."]}, "run_times": ["melt and quench on a learned NEP in LAMMPS, and an anneal on PET-MAD-S 1.6, 6 runs (98 to 102 atoms): 950 to 1,117 s each on 4 vCPUs (AMD EPYC).", "r²SCAN+rVV10 relaxation in VASP, 6 runs (98 to 102 atoms): 732 to 1,749 s each on 16 vCPUs (AMD EPYC, Intel Xeon).", "r²SCAN response to a field in VASP, 4 runs (98 to 102 atoms): 2,904 to 11,103 s each on 16 vCPUs (AMD EPYC).", "r²SCAN+rVV10 force constants in VASP, 3 runs (98 to 102 atoms): 479 to 725 s each on 16 vCPUs (AMD EPYC, Intel Xeon).", "r²SCAN+rVV10 elastic constants in VASP, 6 runs (98 to 102 atoms): 1,163 to 2,009 s each on 16 vCPUs (AMD EPYC, Intel Xeon).", "HSE06 levels in VASP, 4 runs (98 to 102 atoms): 247 to 376 s each on 16 vCPUs (AMD EPYC).", "r²SCAN optical spectrum in VASP, 4 runs (98 to 102 atoms): 453 to 847 s each on 16 vCPUs (AMD EPYC)."]}